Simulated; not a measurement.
{"formula": "ZnS", "space_group": "P6_3mc", "property": "point defect", "of": {"defect": "In on Zn's site", "site": ["Zn", "2b", "1/3", "2/3", 0.1001]}, "method": {"name": "r²SCAN supercell at one k-point, searched from several starting structures in PBEsol, corrected for its size, and set against HSE06's band edges", "program": "VASP 6.6.1, with our DFT code for the band edges and the permittivity, and pydefect 0.10.1 for the correction", "known_error": "Twenty donors' levels were 0.15 eV from measured ones on average, but the seven deeper than 0.1 eV were 0.4 off and the worst 1.4; formation energies were 0.5 eV off for Schottky and Frenkel pairs, nearly all in halides, and a like calculation of neutral oxygen vacancies was 0.8 eV off."}, "notes": ["The remaining notes are on the crystal's structure and ground state.", "The gap in r²SCAN is typically 20 to 30% too narrow, by our tests."], "caution": "Some of these results are doubtful; see the notes after them.", "values": {"host_band_gap_eV": 3.38, "stable_charges": [1, 0], "further_charges_may_be_stable": true, "transition_levels": [{"charges": "+1/0", "above_valence_band_eV": null, "below_conduction_band_eV": null}], "formation_energy_with_fermi_level_at_valence_band_top_eV": {"+1": -1.54, "0": null, "-1": 4.68}, "formation_energy_with_fermi_level_in_mid_gap_eV": 0.15, "growth_for_these_energies": {"favours_the_defect": "most", "chemical_potentials_from_elements_at_0_K_eV": {"In": 0.0, "Zn": -0.56}, "in_equilibrium_with": ["solid InS from the Materials Project"]}, "unpaired_electrons": {"+1": 0, "0": 1}}, "structure": {"cell": {"a": 3.811, "c": 31.137}, "sites": [["Zn", "2a", 0, 0, 0], ["Zn", "2a", 0, 0, 0.2002], ["Zn", "2b", "1/3", "2/3", 0.1001], ["Zn", "2b", "1/3", "2/3", 0.4001], ["Zn", "2b", "1/3", "2/3", 0.8001], ["S", "2a", 0, 0, 0.0749], ["S", "2a", 0, 0, 0.2751], ["S", "2b", "1/3", "2/3", 0.1752], ["S", "2b", "1/3", "2/3", 0.475], ["S", "2b", "1/3", "2/3", 0.8751]], "relaxed_in": "r²SCAN", "starting_structure": "a measured one from the Crystallography Open Database"}, "ground_state": {"method": "r²SCAN", "program": "our DFT code", "energy_above_hull_meV_per_atom": 0, "magnetic_order": "none"}, "notes_on_the_results": {"notes": ["Charges from +1 to −1 were calculated, in a supercell of 180 atoms whose images lie 11.4 Å apart. There, at one mean-value k-point, away from Γ, VASP relaxed 14 defect structures with PBEsol, and then, with r²SCAN, the best at each charge that the defect held. A relaxation stops, often at its first step in the second functional, once it is predicted to gain under 4 meV more in the first or 8 meV in the second, and that gain is counted. One that runs out of steps may have up to 50 meV left. The size correction (after Kumagai and Oba) uses a static permittivity of 8.5 to 8.6 by axis. Of three sites it is on the one that is lowest at a charge of +1, by 0.00 and 0.02 eV in PBEsol. Its other charges were started only there, and on another site its levels may differ. Of the five sites that Zn has, only three were calculated.", "Aligned by the mean electrostatic potential, HSE06's valence-band top lies 0.46 eV below r²SCAN's, and its conduction-band bottom 0.20 eV above r²SCAN's, whose gap is 2.72 eV with the supercell's settings. Unless it is said below, a deep level stays put while those edges move, so its depth changes by that edge's shift.", "It isn't known whether the defect can turn negative.", "At a charge of +1, it has 4 S at 2.46 Å, where Zn had 4 S at 2.34 Å. At a charge of 0 the defect has the localised electron. 40% of its orbital is on one In, with 49% in all on four S nearby. The In's 4 bonds to S, of 2.46 Å, lengthen by between 0.14 and 0.18 Å.", "At a charge of −1 it or the atoms near it can rearrange, but the best such structure that was found misses being stable by 0.08 eV where it comes nearest: it has 4 S at 2.66 to 3.14 Å and 2 Zn at 3.08 Å, where Zn had 4 S at 2.34 Å, and lies 1.1 Å off the site.", "The following capture's numbers are only for information, and aren't settled, since the energy of one of its two charges isn't. At a charge of 0 the defect can capture a hole from the valence-band top, which frees 2.76 eV. The atoms then move, by 3.4 amu^½ Å in mass-weighted distance, and give 0.64 eV to phonons, so the emission peaks at 2.12 eV. Of that relaxation, 0.03 eV is the correction for the cell's size, mostly for the ions' polarisation beyond it. The motion and its forces are only those within the cell. By the forces that set off that motion, the phonons' mean energy is 35 meV, and so the Huang–Rhys factor is 18. That makes the band 0.35 eV wide at half its height in the cold, and 0.46 eV at 300 K. The two states' parabolas cross 1.7 eV up, which is the classical barrier to capture without light. Any error in HSE06's gap passes into these energies.", "At a charge of 0 the electron is loosely trapped. In our tests such ones came out up to 1.1 eV deeper than in HSE06, so that charge's energy and levels aren't settled.", "These numbers aren't settled, and are only for information. With the Fermi level at the valence-band top, the formation energy came out at 1.22 eV at a charge of 0. A localised carrier's energy is from an orbital of the distorted cell without it, and moves with its band edge from r²SCAN to HSE06. Counted from the valence-band top, the runs put the level (+1/0) at 2.76 eV.", "With the Fermi level less than 1.54 eV above the valence-band top its energy is below zero, so it would form until it had pushed the Fermi level back.", "Only the nearest neighbours are listed, so longer bonds may be left out. HSE06 often makes so wide a gap too narrow, by a few tenths of an eV or, in the widest, by over 2 eV, so levels may lie further from one edge or both than is given, and one just inside the true gap may be missed. The edges' error also passes into the formation energies of charged states, and of those with a shallow or localised carrier.", "Another form of this crystal is 1 meV per atom lower, so this one may be unstable to a distortion that this supercell can't hold."]}, "run_times": {"this_property": ["Our DFT code, r²SCAN single point (20 atoms, 36 k-points): 9 s on 4 vCPUs (AMD EPYC).", "Our DFT code, HSE06 single point (20 atoms, 36 k-points): 36 s on 16 vCPUs (AMD EPYC).", "Our DFT code, r²SCAN single point with band energies (20 atoms, 64 k-points, bands at 4 k-points): 15 s on 4 vCPUs (AMD EPYC).", "Our DFT code, r²SCAN DFPT Γ-point phonons, permittivity and Born charges with their ground state (20 atoms, 49 k-points, further k-points of its own for the field's response): 92 s on 16 vCPUs (AMD EPYC).", "pydefect, finite-size charge corrections, 21 runs: 3 to 13 s each on 4 vCPUs, summing to 96 s.", "Its runs, timed or not, include those on the perfect crystal, and any on an element, but not those behind its hull of competing phases."]}}